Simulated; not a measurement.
{"formula": "HgReO4Cl", "space_group": "C2/m", "property": "relaxed structure and formation energy", "method": {"name": "r²SCAN+rVV10", "program": "our DFT code", "known_error": "On crystals of molecules or chains in our tests, it missed measured formation enthalpies by 0.07 eV per atom and volumes by 3% on average. Its competing phases and elements may have used any of our builds. Put on one zero, their energies agreed within 0.13 meV per atom in nine of ten, but about one magnetic run in fifty ended in another state."}, "notes": ["The values with spin–orbit coupling rest on a further run, with no atom moved. All the others leave it out. In our tests on six compounds, our DFT code and VASP differed by 0.01 eV per atom on average in the coupling's effect on the formation energy.", "The hull is built from a list of measured and predicted phases of these elements, in the same method. Most of those were relaxed by a learned potential and then loosely by DFT, which in a few left the potential's cell as it was.", "In our tests the cohesive energies of 22 transition metals missed by 0.4 eV per atom on average, and a compound carries its elements' errors in proportion.", "The cohesive energy is relative to free atoms, and not to free molecules.", "A label such as O1 counts that element's sites, in the structure's order.", "Our list of phases has no other structure of this formula, so none was compared.", "In a crystal of molecules, the gap in r²SCAN+rVV10 was typically 35 to 45% narrower than by G₀W₀ in our tests."], "values": {"formation_energy_eV_per_atom": -1.335, "energy_above_hull_meV_per_atom": 27, "cohesive_energy_eV_per_atom": 4.4, "band_gap_eV": 3.35, "gap_is_direct": false, "least_direct_gap_eV": 3.47, "density_g_per_cm3": 6.14, "volume_Å3_per_atom": 18.77, "magnetic_order": "none", "formation_energy_with_spin_orbit_eV_per_atom": -1.32, "band_gap_with_spin_orbit_eV": 3.3, "least_direct_gap_with_spin_orbit_eV": 3.41, "dimensions_of_bonding": 0, "is_polar": false, "nearest_neighbours_Å": {"Re–O": 1.72, "Hg–O": 2.12, "Hg–Cl": 2.32}, "neighbours": {"Hg": "4 O (1 at 2.12, 2 at 2.56 and 1 at 2.59 Å) and 2 Cl at 2.32 and 3.01 Å", "Re": "4 O (2 at 1.72, 1 at 1.73 and 1 at 1.75 Å) [ReO₄ tetrahedron]", "O1": "1 Re at 1.75 Å and 1 Hg at 2.12 Å (Re–O–Hg 146°)", "O2": "1 Re at 1.73 Å and 1 Hg at 2.59 Å (Re–O–Hg 143°)", "O3": "1 Re at 1.72 Å and 1 Hg at 2.56 Å (Re–O–Hg 156°)", "Cl": "2 Hg at 2.32 and 3.01 Å (90° apart)"}, "shortest_distances_of_other_pairs_Å": {"Hg–Re": 3.7, "Hg–Hg": 3.8, "Re–Re": 3.85}, "lowest_mixture_of_other_formulas": [{"formula": "HgRe2O8", "space_group": "P31m", "share_of_atoms": 0.786, "formation_energy_eV_per_atom": -1.503, "structure_is_by_analogy": true}, {"formula": "HgCl2", "space_group": "Pnma", "share_of_atoms": 0.214, "formation_energy_eV_per_atom": -0.845, "structure_is_from": "the Materials Project"}], "energy_above_that_mixture_meV_per_atom": 27}, "structure": {"cell": {"a": 10.869, "b": 7.512, "c": 7.371, "beta": 119.15}, "sites": [["Hg", "4i", 0.1996, 0, 0.128], ["Re", "4i", 0.3807, 0, 0.7029], ["O", "4i", 0.3526, 0, 0.4482], ["O", "4i", 0.439, 0, 0.1325], ["O", "8j", 0.1959, 0.3137, 0.2604], ["Cl", "4i", 0.0393, 0, 0.7751]], "relaxed_in": "r²SCAN+rVV10", "before_relaxation": {"source": "a calculated one from the Alexandria database", "space_group": "C2/m", "cell": {"a": 11.338, "b": 7.95, "c": 8.231, "beta": 120.3}, "sites": [["Hg", "4i", 0.1989, 0, 0.162], ["Re", "4i", 0.3801, 0, 0.6926], ["O", "4i", 0.3439, 0, 0.4544], ["O", "4i", 0.443, 0, 0.1589], ["O", "8j", 0.1893, 0.3218, 0.2643], ["Cl", "4i", 0.0643, 0, 0.8338]]}}, "notes_on_the_results": {"notes": ["DFT reaches this structure both by itself and after a learned potential has taken the relaxation's first steps. No distortion of lower symmetry was looked for, except any that an order of spins or orbitals brings, so the crystal may be unstable against one.", "Through its 4 O and 2 Cl, Hg shares an edge with 1 Hg, and corners with 4 Re. Through its 4 O, Re shares corners with 4 Hg.", "The strongest bonds, judged by their lengths, form separate HgReO₄Cl groups, and the shortest contact between those is Hg–O at 2.56 Å.", "The formation energy is relative to solid Hg, hcp Re, O₂ molecules and Cl₂ molecules.", "No moments survive from a start with parallel spins.", "The band gap is indirect, from a point near k = (0, 0.69, 0) to a point near k = (0.96, 0.14, −0.33). The least direct gap lies at a point near k = (0.86, 0.26, −0.16). Here k is in the reciprocal axes of the conventional cell."]}, "run_times": {"relaxation_and_ground_state": ["The learned potential PET-MAD, first guess at the structure, which DFT may not use (14 atoms): 16 s on 4 vCPUs (AMD EPYC).", "Our DFT code, r²SCAN+rVV10 single point, 3 runs (14 atoms): from 11 s (24 k-points) to 24 s (36 k-points, spin-polarised) on 4 vCPUs (Intel Xeon), summing to 54 s.", "Our DFT code, r²SCAN+rVV10 relaxation, 4 runs (14 atoms): from 9 s (24 k-points, 5 steps) to 22 s (36 k-points, 10 steps) on 16 vCPUs (Intel Xeon), summing to 62 s.", "Our DFT code, r²SCAN+rVV10 single point with band energies, 3 runs (14 atoms, 36 k-points): from 7 s (bands at 30 k-points) to 8 s (bands at 44 k-points) on 16 vCPUs (Intel Xeon), summing to 23 s.", "Our DFT code, r²SCAN+rVV10+SOC single point with band energies (14 atoms, 24 k-points, bands at 13 k-points): 15 s on 16 vCPUs (Intel Xeon).", "Together these used 31 vCPU-minutes."]}}